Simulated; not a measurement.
{"formula": "BaZn2As2", "space_group": "Pnma", "property": "an insulator's gap by self-consistent GW, the same whatever the starting functional", "method": {"name": "QSGW, starting from the crystal as relaxed in r²SCAN", "program": "VASP 6.6.1; our DFT code", "as_run": ["QSGW, by VASP on top of our DFT code's G₀W₀, on the structure that r²SCAN relaxed in our DFT code, without spin–orbit coupling or phonons. Starting from HSE06, the levels and orbitals are iterated in both G and the screening."], "by_quantity": ["band gap, least direct gap: QSGW"], "in_general": "Quasiparticle self-consistent GW iterates the levels and orbitals until they reproduce themselves, so it doesn't depend on the starting functional. Its screening lacks the attraction between electrons and holes and is too weak, so its gaps were 0.55 eV wider than measured ones on average over 154 crystals (Großmann and colleagues, 2025). Spin–orbit coupling and phonons, which both narrow gaps, are left out. Our DFT code calculates the first step and VASP the further cycles. Our own scripts extrapolate the first step in plane waves and k-points, add the cycles' change, corrected for their coarse mesh, and interpolate onto denser bands."}, "notes": ["QSGW, by VASP on top of our DFT code's G₀W₀, on the structure that r²SCAN relaxed in our DFT code, without spin–orbit coupling or phonons. Starting from HSE06, the levels and orbitals are iterated in both G and the screening."], "structure": {"cell": {"a": 10.032, "b": 4.246, "c": 10.874}, "sites": [["Ba", "4c", 0.247, 0.25, 0.3262], ["Zn", "4c", 0.048, 0.25, 0.6172], ["Zn", "4c", 0.099, 0.25, 0.0505], ["As", "4c", 0.3504, 0.25, 0.0399], ["As", "4c", 0.4788, 0.25, 0.6595]], "relaxed_in": "r²SCAN", "starting_structure": "a measured one from the Crystallography Open Database"}, "values": {"band_gap_by_QSGW_in_eV": 1.15, "least_direct_gap_by_QSGW_in_eV": 1.15}, "notes_on_the_results": {"notes": ["Band gap by QSGW: 1.15 eV, direct, at Γ.", "Between the two edge states HSE06 gives a gap of 0.78 eV, one step of GW from it gives 1.07 and QSGW gives 1.15."], "on_the_method": {"caveats": ["The numerical error is about ±0.09 eV, its largest part from the first step's extrapolations."], "uncertainty_of_the_calculation": {"band gap": "0.09 eV"}}}, "run_times": {"this_calculation": ["Our DFT code, G₀W₀@HSE06 quasiparticle energies with their ground state, 2 runs (20 atoms, 1,180 bands, 100 eV screening cutoff): 54 s (6 k-points) and 2.4 min (12 k-points) on 16 vCPUs.", "Our DFT code, G₀W₀@r²SCAN quasiparticle energies with their ground state, 2 runs (20 atoms, 2 k-points): 32 s (1,180 bands, 100 eV screening cutoff) and 55 s (1,292 bands, 105 eV screening cutoff) on 4 vCPUs (AMD EPYC).", "Our DFT code, G₀W₀@r²SCAN quasiparticle energies with their ground state (20 atoms, 2 k-points, 2,389 bands, 165 eV screening cutoff): 53 s on 16 vCPUs (AMD EPYC).", "Our DFT code, G₀W₀@r²SCAN quasiparticle energies with their ground state (20 atoms, 2 k-points, 4,570 bands, 260 eV screening cutoff): 1.9 min on 60 vCPUs (Intel Xeon).", "Our DFT code, r²SCAN single point with band energies, 2 runs (20 atoms, 60 k-points): 15 s (bands at 1 k-point) and 27 s (bands at 5 k-points) on 4 vCPUs (AMD EPYC)."]}}